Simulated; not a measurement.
{"step": "HCN* → CN* + H*", "face": "TiSi(210)", "about": "Part of a network of reactions for the thermal atomic layer deposition of TiSi on itself. The slab was cut from the crystal at rev-vdW-DF2's lattice (a = 6.520, b = 3.632, c = 4.994 Å), and is 8.2 Å thick, with its lowest 56% of atoms held and Si outermost. In rev-vdW-DF2 it had the lowest surface energy of 38 endings of 9 low-index faces that aren't polar, each in its smallest cell, at chemical potentials midway between those of the film's equilibria with its two neighbouring solids. In rev-vdW-DF2's tests of this slab with Cl, CO and an adatom, a finer k-mesh than the energies' moved an energy of adsorption by up to 0.005 eV (0.3%), a wider cell (where the site was the same) by 0.006 eV (0.4%), and more held layers by 0.03 eV (1.6%), where the percentages are of those energies' mean size.", "method": "Plane-wave PAW DFT in our DFT code. rev-vdW-DF2 made the structures and vibrations, from starts that learned potentials proposed, and r²SCAN+rVV10, optB88-vdW and RPBE are single points on those structures. optB88-vdW is close kin to rev-vdW-DF2, so their agreement shows little, and RPBE has no dispersion, so it binds large fragments too weakly. A star marks what is adsorbed. Each fragment is alone in its cell on a clean face, where a film that grows is crowded and rough. Energies are electronic, with no zero-point energy unless they say so. The slab is Ti32Si32, with its lowest 36 atoms held, in a cell of 0.97 nm² by 22.5 Å, with a dipole correction. Its k-mesh is 2×2 shifted for structures and 3×3 shifted for energies, which are extrapolated from a Gaussian smearing of 0.2 eV. Each energy had a search for lower electronic states. rev-vdW-DF2's also tested for a magnet, and the other methods have spin only where it found one. Wavenumbers are with the slab held still, so by the reduced mass the stretch of a bond to one of its atoms is too low, by up to about half where that atom is much the lighter. Reactants and products are each at their lowest found, and apart, from runs that aren't among those timed here. Free molecules and solids were relaxed in rev-vdW-DF2 too, in cells and meshes of their own, and each method has one cutoff for them and the slab. Atoms count as bonded within 1.22 times the sum of their covalent radii plus 0.1 Å, and hollows of different stacking aren't told apart.", "search": "The learned potential PET-MAD began 18 scans and 40 guesses with the bonds half made, and refined the lowest, which it also tried at 24 other places. Another learned potential climbed from 32 copies of the lowest tops. DFT tried 4 of the lowest paths, and a lower one may exist. Moves between sites and conformers are taken to be faster than the step. One calculator jumped between all these structures, which is the likely cause of any warning on its trajectory's energy.", "known_errors": ["Against 15 barriers of small molecules on Ru, Rh, Ir and NiAl, derived from measurements (three are those of functionals that match molecular beams, one of them RPBE), the mean absolute error was 0.41 eV (46% of the mean size) in rev-vdW-DF2, 0.50 (55%) in r²SCAN+rVV10, 0.35 (39%) in optB88-vdW and 0.16 (18%) in RPBE. On average rev-vdW-DF2 put the 7 from the gas 0.56 eV (77%) too low, the 5 splittings on the surface 0.29 eV (31%) too low and the 3 recombinations 0.28 eV (22%) too high. In rev-vdW-DF2, 29 differences between them of over 0.2 eV (0.87 on average) were 58% off, and 86% had the right sign. So rev-vdW-DF2 missed our pass mark (0.2 eV and 25%, with differences under 50% off and 85% right in sign). RPBE met it. Trends between faces are barely tested. No measured case had a halogen, a precursor or a large ligand, or was on Mo or a silicide.", "A random 162 steps were searched again on PET-MAD alone, about three times as hard and from another seed. In rev-vdW-DF2 its top was over 0.1 eV lower (about 14% of a typical barrier) in 24, and that much higher in 11. Only 10 of the lower ones were converged saddles that lead to the products, and those were at most 0.5 eV lower.", "As a test of the program alone, VASP made r²SCAN+rVV10 single points on the same structures for 1099 steps of smaller fragments without spin. Its barriers differed from our DFT code's by a mean 0.004 eV (0.6% of their mean size), and by at most 0.03."], "outcome": "The top is a saddle that was converged on DFT's forces, with a negative curvature along its mode. DFT relaxations from its two sides gave the structures before and after it. Those could stop at 0.05 eV/Å, so either may be a shelf and no true minimum.", "top_above_the_reactants_eV": {"rev-vdW-DF2": 1.0, "r²SCAN+rVV10": 1.14, "optB88-vdW": 1.03, "RPBE": 1.02, "range": "0.14 eV, 13% of their mean size (0.14 eV without RPBE)"}, "top_above_the_free_molecule_eV": {"rev-vdW-DF2": -0.82, "r²SCAN+rVV10": -0.78, "optB88-vdW": -0.7, "RPBE": 0.08, "range": "0.90 eV, 151% of their mean size (0.12 eV without RPBE)", "signs": "differ, but only by RPBE's"}, "reaction_energy_eV": {"rev-vdW-DF2": 0.28, "r²SCAN+rVV10": 0.35, "optB88-vdW": 0.29, "RPBE": 0.35, "range": "0.07 eV, 22% of their mean size (0.07 eV without RPBE)", "signs": "agree"}, "rates": {"about": "By transition-state theory, at kT/h over the highest in free energy of the top and the two sides, with no tunnelling, diffusion or count of equivalent paths. Where two fragments meet, a constant is per site, and is to be multiplied by both coverages. The adsorbate's atoms vibrate harmonically on a rigid slab, with imaginary modes and those under 50 cm⁻¹ raised to that, which understates the entropy of what is loosely bound.", "°C": [200, 300, 400], "forward": {"rev-vdW-DF2_zero_point_change_to_the_top_eV": -0.16, "rev-vdW-DF2_prefactor_over_the_top_at_300_°C_per_s": "1.3e+13", "log10_rate_constant_per_s": {"rev-vdW-DF2": [4.1, 5.7, 6.9], "r²SCAN+rVV10": [2.6, 4.5, 5.9], "optB88-vdW": [3.8, 5.5, 6.7], "RPBE": [3.9, 5.6, 6.7], "range": [1.5, 1.2, 1.0], "range_without_RPBE": [1.5, 1.2, 1.0]}}, "backward": {"rev-vdW-DF2_zero_point_change_to_the_top_eV": -0.05, "rev-vdW-DF2_prefactor_over_the_top_at_300_°C_per_s": "1.2e+13", "log10_rate_constant_per_s": {"rev-vdW-DF2": [5.8, 7.1, 8.1], "r²SCAN+rVV10": [5.1, 6.5, 7.6], "optB88-vdW": [5.7, 7.1, 8.0], "RPBE": [6.4, 7.6, 8.5], "range": [1.3, 1.1, 0.9], "range_without_RPBE": [0.7, 0.6, 0.5]}}, "from_the_gas": {"about": "Of an ideal gas that is trapped at every collision, and then either leaves or takes this step, on 15 sites a nm².", "collisions_per_site_and_s_at_10_Pa": [16000.0, 14000.0, 13000.0], "log10_chance_per_collision": {"rev-vdW-DF2": [0.0, 0.0, 0.0], "r²SCAN+rVV10": [0.0, 0.0, 0.0], "optB88-vdW": [0.0, 0.0, 0.0], "RPBE": [-3.7, -3.7, -3.6], "range": [3.7, 3.7, 3.6], "range_without_RPBE": [0.0, 0.0, 0.0]}}}, "in_rev-vdW-DF2": {"apart": {"HCN*": "C to 1 Si and 2 Ti; N to 1 Si and 2 Ti", "CN*": "C to 1 Si and 2 Ti; N to 1 Si and 2 Ti", "H*": "H to 1 Si and 2 Ti"}, "along_the_path": {"before": {"eV_against_the_top_on_the_structures_mesh": -0.89, "parting_C1–H2_Å": 1.11, "bonded": "C to 1 Si and 2 Ti; N to 1 Si and 2 Ti"}, "top": {"eV_against_the_top_on_the_structures_mesh": 0.0, "parting_C1–H2_Å": 1.67, "bonded": "C to 1 Si and 2 Ti; H to 1 Ti; N to 2 Ti"}, "after": {"eV_against_the_top_on_the_structures_mesh": -0.62, "parting_C1–H2_Å": 3.01, "bonded": "C to 1 Si and 2 Ti; H to 1 Si and 2 Ti; N to 1 Si and 2 Ti"}}, "at_the_top": {"bonds_to_the_slab_Å": {"C1–Ti(s)": [1.99, 2.23], "C1–Si(s)": [2.14], "H2–Ti(s)": [1.85], "N3–Ti(s)": [2.08, 2.24]}, "own_bonds_Å": {"C1–N3": 1.27}, "bader_charge_e": -1.62, "bader_charges_e": {"C1": -0.06, "H2": -0.21, "N3": -1.35}, "work_function_eV": {"clean": 4.59, "with_it": 4.73}, "d_band_centre_of_the_bonded_atoms_when_clean_eV": 1.03, "largest_move_of_a_slab_atom_Å": 0.4, "wavenumbers_cm-1": "877i 241 307 410 439 504 563 1367 1440", "structure_Å": "C1 0.00 0.00 0.66; H2 1.24 -0.93 1.27; N3 -0.38 1.19 0.90; Si(s) -1.35 0.01 -1.00; Ti(s) 1.07 1.30 -0.80; Ti(s) 0.52 -1.70 -0.25; Ti(s) -1.61 2.44 -0.22"}}, "notes": ["No barrier was sought between the gas and its adsorbed state."], "run_times": ["a search for a fragment's poses with the learned potential PET-MAD (67 atoms): 204 s on 16 vCPUs (Intel Xeon).", "a search for a step's saddles with the learned potential PET-MAD (67 atoms): 398 s on 16 vCPUs (AMD EPYC).", "rev-vdW-DF2 search for a saddle and its ends in our DFT code, with the learned potential PET-MAD choosing the steps, 2 runs (67 atoms): 149 to 1,381 s each on 16 vCPUs (AMD EPYC, Intel Xeon).", "rev-vdW-DF2 relaxation of a slab in our DFT code (64 atoms): 52 s on 16 vCPUs (Intel Xeon).", "rev-vdW-DF2 single point on a slab in our DFT code, with a search for lower electronic states, 3 runs (64 to 67 atoms): 15 to 281 s each on 16 vCPUs (AMD EPYC, Intel Xeon).", "r²SCAN+rVV10 single point on a slab in our DFT code, with a search for lower electronic states, 2 runs (64 to 67 atoms): 273 to 457 s each on 16 vCPUs (Intel Xeon).", "optB88-vdW single point on a slab in our DFT code, with a search for lower electronic states, 2 runs (64 to 67 atoms): 37 to 87 s each on 16 vCPUs (Intel Xeon).", "RPBE single point on a slab in our DFT code, with a search for lower electronic states, 2 runs (64 to 67 atoms): 58 to 121 s each on 16 vCPUs (Intel Xeon).", "searches for saddles and their ends with a learned potential, and not DFT (67 atoms): 34 s on one shared H100.", "rev-vdW-DF2 force constants of an adsorbate by finite differences in our DFT code (67 atoms): 147 s on 16 vCPUs (AMD EPYC)."]}